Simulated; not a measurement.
{"formula": "BaS3", "space_group": "P-42_1m", "property": "point defect", "of": {"defect": "P on S's site", "site": ["S", "2c", 0, 0.5, 0.2069]}, "method": {"name": "HSE06 supercell at one k-point, with the atoms held where r²SCAN+rVV10 left them after a search in PBEsol, and corrected for its size", "program": "VASP 6.6.1, with our DFT code for the band gap and the permittivities, and pydefect 0.10.1 for the correction", "known_error": "Only two deep acceptors' levels were checked, which were 0.06 and 0.13 eV deeper than measured."}, "notes": ["Charges from +1 to −1 were calculated, in a supercell of 48 atoms whose images lie 9.7 Å apart. There, at one mean-value k-point, away from Γ, VASP relaxed eleven defect structures with PBEsol, and then, with r²SCAN+rVV10, the best at each charge that the defect held. A relaxation stops, often at its first step in the second functional, once it is predicted to gain under 4 meV more in the first or 8 meV in the second, and that gain is counted. One that runs out of steps may have up to 50 meV left. The size correction (after Kumagai and Oba) uses a static permittivity of 10.1 to 11.8 by axis. Of two sites it is on the one that is lowest at a charge of −1, by 1.38 eV in PBEsol. Its other charges were started only there, and on another site its levels may differ.", "Only the nearest neighbours are listed, so longer bonds may be left out.", "The remaining notes are on the crystal's structure and ground state.", "The gap in r²SCAN+rVV10 is typically 20 to 30% too narrow, by our tests."], "caution": "Some of these results are doubtful; see the notes after them.", "structure": {"cell": {"a": 6.874, "c": 4.16}, "sites": [["Ba", "2a", 0, 0, 0], ["S", "2c", 0, 0.5, 0.2069], ["S", "4e", 0.1797, 0.6797, 0.4775]], "relaxed_in": "r²SCAN+rVV10", "starting_structure": "a calculated one from the Materials Project"}, "values": {"host_band_gap_eV": 2.47, "stable_charges": [1, 0, -1], "transition_levels": [{"charges": "+1/0", "above_valence_band_eV": 0.56, "below_conduction_band_eV": 1.91}, {"charges": "0/-1", "above_valence_band_eV": 0.97, "below_conduction_band_eV": 1.5}]}, "ground_state": {"method": "r²SCAN+rVV10", "program": "our DFT code", "energy_above_hull_meV_per_atom": 0, "magnetic_order": "none"}, "notes_on_the_results": {"notes": ["VASP then ran HSE06 on four of the defect's structures and on the perfect cell, with the atoms held. Those are the states that were stable in r²SCAN or might become so, and the hybrid hasn't tested any other charge. The valence-band top is the perfect cell's highest level, moved by r²SCAN's step from its k-point to the true top, and the gap of 2.5 eV is HSE06's by our DFT code.", "As the Fermi level rises through the gap, the defect's charge goes from +1 to 0, then −1. (+1/0) lies 0.56 eV above the valence-band top and 1.91 eV below the conduction-band bottom. (0/−1) lies 0.97 eV above the valence-band top and 1.50 eV below the conduction-band bottom.", "Counting from the valence-band top, the study from r²SCAN+rVV10's energies, in the same gap, has (+1/0) at 0.62 eV; (0/−1) at 1.05 eV.", "At a charge of −1, it has 3 S at 2.09 to 2.14 Å, where S had 2 S at 2.08 Å, and lies 0.6 Å off the site. At a charge of 0, with one unpaired electron and 69% of the atoms' spin on two S and one P, it has 3 S at 2.06 to 2.13 Å, where S had 2 S at 2.08 Å, and lies 0.8 Å off the site. At a charge of +1, it has 3 S at 2.01 to 2.14 Å, where S had 2 S at 2.08 Å, and lies 1.1 Å off the site.", "HSE06 often makes so wide a gap too narrow, by a few tenths of an eV or, in the widest, by over 2 eV, so levels may lie further from one edge or both than is given, and one just inside the true gap may be missed.", "The remaining notes are on the crystal's structure and ground state.", "Learned potentials relaxed some other structures of this formula and put them higher, and DFT didn't calculate them, so one may still be lower."]}, "run_times": {"this_property": ["Our DFT code, r²SCAN single point, 2 runs (8 atoms): 5 s (48 k-points) and 9 s (192 k-points) on 4 vCPUs (AMD EPYC).", "Our DFT code, r²SCAN single point with band energies, 4 runs (8 atoms): from 6 s (48 k-points, bands at 5 k-points) to 11 s (48 k-points, bands at 54 k-points) on 4 vCPUs (AMD EPYC), summing to 32 s.", "Our DFT code, HSE06 single point with band energies (8 atoms, 54 k-points, bands at 1 k-point): 25 s on 16 vCPUs (AMD EPYC).", "Our DFT code, r²SCAN DFPT Γ-point phonons, permittivity and Born charges with their ground state (8 atoms, 72 k-points, further k-points of its own for the field's response): 16 s on 16 vCPUs (AMD EPYC).", "pydefect, finite-size charge corrections, 26 runs: 2 to 3 s each on 4 vCPUs, summing to 63 s.", "Its runs, timed or not, include those on the perfect crystal, and the semilocal search for the defect's structures."]}}